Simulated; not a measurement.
{"formula": "LaAgOTe", "space_group": "P4/nmm", "property": "point defect", "of": {"defect": "F on O's site"}, "method": {"name": "HSE06 supercell at one k-point, with the atoms held where r²SCAN left them after a search in PBEsol, and corrected for its size", "program": "VASP 6.6.1, with our DFT code for the band gap and the permittivities, and pydefect 0.10.1 for the correction"}, "notes": ["Charges from +1 to −1 were calculated, in a supercell of 48 atoms whose images lie 9.5 Å apart. There, at one mean-value k-point, away from Γ, VASP relaxed eleven defect structures with PBEsol, and then, with r²SCAN, the best at each charge that the defect held. A relaxation stops, often at its first step in the second functional, once it is predicted to gain under 4 meV more in the first or 8 meV in the second, and that gain is counted. One that runs out of steps may have up to 50 meV left. The size correction (after Kumagai and Oba) uses a static permittivity of 17 to 21 by axis.", "Only the nearest neighbours are listed, so longer bonds may be left out.", "The remaining notes are on the crystal's structure and ground state.", "r²SCAN puts Cu's and Ag's filled d levels too high, so such a compound's gap is typically 0.6 to 1.1 eV too narrow, and can close.", "With spin–orbit coupling a gap in r²SCAN is usually too narrow, so it needn't be nearer the real one than the gap without."], "caution": "Some of these results are doubtful; see the notes after them.", "structure": {"origin_choice": 2, "cell": {"a": 4.236, "c": 9.983}, "sites": [["Ag", "2a", 0.75, 0.25, 0], ["La", "2c", 0.25, 0.25, 0.3838], ["O", "2b", 0.75, 0.25, 0.5], ["Te", "2c", 0.25, 0.25, 0.802]], "relaxed_in": "r²SCAN", "starting_structure": "a calculated one, made by putting other elements into a structure from the Materials Project or the Crystallography Open Database and relaxing it with the learned potential PET-OMat"}, "values": {"host_band_gap_eV": 2.4, "stable_charges": null, "transition_levels": [{"charges": "+1/-1", "above_valence_band_eV": null, "below_conduction_band_eV": null}]}, "ground_state": {"method": "r²SCAN", "program": "our DFT code", "energy_above_hull_meV_per_atom": 0, "magnetic_order": "none"}, "notes_on_the_results": {"notes": ["VASP then ran HSE06 on two of the defect's structures and on the perfect cell, with the atoms held. Those are the states that were stable in r²SCAN or might become so, and the hybrid hasn't tested any other charge. The valence-band top is the perfect cell's highest level, moved by r²SCAN's step from its k-point to the true top, and the gap of 2.4 eV is HSE06's by our DFT code. These values leave out spin–orbit coupling, which narrows the ground state's gap by 0.23 eV.", "As the Fermi level rises through the gap, the defect's charge seems to go from +1 to −1. (+1/−1) isn't settled: at a charge of 0, the search for a trapped electron found only one that has at most a quarter of its orbital on any one atom, and whose depth this method can't give. Whatever that state's energy, the charges +1 and −1 cross 2.15 eV above the valence-band top and 0.25 eV below the conduction-band bottom, so the donor level is at least that deep. The charge of −1 may not be stable at all, since the state at a charge of 0 may lie lower.", "Counting from the valence-band top, the study from r²SCAN's energies, in the same gap, has (+1/−1) unsettled at 2.10 eV. Not all of that study's levels are settled.", "At a charge of +1, it has 4 La at 2.53 Å and 4 O at 2.94 to 2.97 Å, where O had 4 La at 2.41 Å and 4 O at 3.00 Å. At a charge of −1, it has 4 La at 2.51 to 2.62 Å and 4 O at 2.87 to 2.98 Å, where O had 4 La at 2.41 Å and 4 O at 3.00 Å.", "Much of the conduction-band bottom lies on La, whose 4f levels r²SCAN misplaces, so the defect's levels are less sure than usual."], "on_the_method": {"known_error": "Twenty donors' levels were 0.13 eV from measured ones on average, but the eight deeper than 0.1 eV were 0.3 off and the worst 1.2."}}, "run_times": {"this_property": ["Our DFT code, r²SCAN single point (8 atoms, 64 k-points): 4 s on 4 vCPUs (AMD EPYC).", "Our DFT code, HSE06 single point with band energies (8 atoms, 64 k-points, bands at 2 k-points): 66 s on 16 vCPUs (Intel Xeon).", "Our DFT code, r²SCAN single point with band energies (8 atoms, 147 k-points, bands at 4 k-points): 6 s on 4 vCPUs (AMD EPYC).", "Our DFT code, r²SCAN DFPT Γ-point phonons, permittivity and Born charges with their ground state (8 atoms, 100 k-points, further k-points of its own for the field's response): 32 s on 16 vCPUs (AMD EPYC).", "pydefect, finite-size charge corrections, 15 runs: 2 to 4 s each on 4 vCPUs, summing to 40 s.", "Its runs, timed or not, include those on the perfect crystal, and the semilocal search for the defect's structures."]}}